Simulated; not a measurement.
{"formula": "Co3AlSi5", "space_group": "C2/c", "property": "electric field gradients and quadrupole couplings", "method": {"name": "r²SCAN", "program": "dft", "known_error": "In our tests on 74 crystals, 83 quadrupole couplings of various elements lay typically 10% from the measured ones, and within 25% four times in five, though small ones can be far off."}, "notes": ["The gradients are for atoms at rest. Vzz is the tensor's principal value of largest size. A coupling is the size of eQVzz/h, for the isotope's tabulated quadrupole moment Q (Stone, IAEA, INDC(NDS)-0833, 2021). A site's number counts its element's sites in the structure's order.", "The remaining notes are on the crystal's structure and ground state.", "r²SCAN puts the magnetic metals Cr, Fe and Co too low in energy beside many of their compounds, so one that has been made can seem unstable, most of all where that element is among its competing phases."], "caution": "Some of these results are doubtful; see the notes after them.", "values": {"sites": {"Co1": {"Vzz_1e21_V_per_m2": -1.27, "asymmetry": 0.96, "isotope": "59Co", "quadrupole_coupling_size_MHz": 12.9, "highest_NQR_line_MHz": 2.49}, "Co2": {"Vzz_1e21_V_per_m2": 1.2, "asymmetry": 0.84, "isotope": "59Co", "quadrupole_coupling_size_MHz": 12.2, "highest_NQR_line_MHz": 2.41}, "Al": {"Vzz_1e21_V_per_m2": -0.1, "asymmetry": 0.32, "Vzz_axis": "along a", "isotope": "27Al", "quadrupole_coupling_size_MHz": 0.355, "highest_NQR_line_MHz": 0.104}, "Si1": {"Vzz_1e21_V_per_m2": -2.12, "asymmetry": 0.11}, "Si2": {"Vzz_1e21_V_per_m2": -1.32, "asymmetry": 0.12}, "Si3": {"Vzz_1e21_V_per_m2": -1.07, "asymmetry": 0.61}}}, "structure": {"cell": {"a": 12.018, "b": 5.358, "c": 7.588, "beta": 108.71}, "sites": [["Co", "4a", 0, 0, 0], ["Co", "8f", 0.1711, 0.4925, 0.3363], ["Al", "4e", 0, 0.7439, 0.25], ["Si", "4e", 0, 0.2491, 0.25], ["Si", "8f", 0.1653, 0.2537, 0.584], ["Si", "8f", 0.1669, 0.2502, 0.0833]], "relaxed_in": "r²SCAN", "starting_structure": "a calculated one from the Alexandria database"}, "ground_state": {"method": "r²SCAN", "program": "dft", "energy_above_hull_meV_per_atom": 32, "magnetic_order": "none"}, "notes_on_the_results": {"notes": ["At Al, a coarser mesh of k-points changes the gradient by 18%.", "By Löwdin's projections, Al's p orbital along the axis of Vzz holds 0.72 electrons, and the two across it 0.71 each on average. These counts move charge from anions to cations, so they compare only between sites with like neighbours, and to about 0.03 electron. In our tests an imbalance of under 0.2 electron followed the gradient poorly.", "At Co1, Co2, Si1, Si2 and Si3, a coarser mesh of k-points may change the gradient by up to a quarter, or by 0.04 × 10²¹ V/m² where it is small.", "Where the asymmetry is near 1, Vzz's sign and axis say little."]}, "run_times": {"this_property": ["r²SCAN single point with electric field gradients, 2 runs (18 atoms): 12 s (432 k-points) and 28 s (972 k-points) on 16 vCPUs (AMD EPYC).", "r²SCAN single point (18 atoms, 432 k-points): 20 s on 16 vCPUs (AMD EPYC).", "Together these used 16 vCPU-minutes."]}}